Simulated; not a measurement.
{"formula": "KEr2Cu3Se5", "space_group": "Cmcm", "property": "relaxed structure and formation energy", "method": {"name": "r²SCAN", "program": "our DFT code", "known_error": "On compounds of trivalent lanthanides with 4f in the core in our tests, it missed measured volumes by 1.5% and five formation enthalpies by 0.1 eV per atom on average. Its competing phases and elements may have used any of our builds. Put on one zero, their energies agreed within 0.13 meV per atom in nine of ten, but about one magnetic run in fifty ended in another state."}, "notes": ["A learned potential took the relaxation's first steps, and DFT finished it. No distortion of lower symmetry was looked for, except any that an order of spins or orbitals brings, so the crystal may be unstable against one.", "The hull is built from a list of measured and predicted phases of these elements, in the same method. Most of those were relaxed by a learned potential and then loosely by DFT, which in a few left the potential's cell as it was.", "A label such as Cu1 counts that element's sites, in the structure's order.", "The formation energy is relative to bcc K, hcp Er (taken without spin, though weak 5d moments would lower that metal by about 20 meV per atom in r²SCAN with 4f frozen), fcc Cu and trigonal Se.", "Our list of phases has no other structure of this formula, so none was compared.", "Er is calculated as trivalent, with its 4f electrons held in the core, so their moment and levels are left out. Its PAW file is pslibrary's, regenerated with an added f projector that was set by agreement with VASP.", "Holding 4f in the core leaves false steps in formation energy from one lanthanide to the next. The energy above the hull mostly cancels these steps. A frozen 4f shell overstates the lanthanides' contraction. In our r²SCAN tests against measured cells, insulators' volumes were typically 2% too large with Pr or Nd and 1 to 2% too small with Dy to Tm, against 0.5% too large with Y, La or Lu.", "r²SCAN puts Cu's and Ag's filled d levels too high, so such a compound's gap is typically 0.6 to 1.1 eV too narrow, and can close."], "structure": {"cell": {"a": 4.073, "b": 14.288, "c": 16.816}, "sites": [["K", "4c", 0, 0.0616, 0.25], ["Er", "8f", 0, 0.1927, 0.5935], ["Cu", "4c", 0, 0.34, 0.25], ["Cu", "8f", 0, 0.4166, 0.5284], ["Se", "4c", 0, 0.7493, 0.25], ["Se", "8f", 0, 0.1651, 0.0711], ["Se", "8f", 0, 0.4401, 0.1194]], "relaxed_in": "r²SCAN", "before_relaxation": {"source": "a calculated one from the Materials Project", "space_group": "Cmcm", "cell": {"a": 4.111, "b": 14.413, "c": 17.02}, "sites": [["K", "4c", 0, 0.0622, 0.25], ["Er", "8f", 0, 0.1922, 0.5931], ["Cu", "4c", 0, 0.3404, 0.25], ["Cu", "8f", 0, 0.4163, 0.5299], ["Se", "4c", 0, 0.7509, 0.25], ["Se", "8f", 0, 0.166, 0.0705], ["Se", "8f", 0, 0.4401, 0.1184]]}}, "values": {"formation_energy_eV_per_atom": -1.311, "energy_above_hull_meV_per_atom": 9, "band_gap_eV": 1.36, "gap_is_direct": false, "least_direct_gap_eV": 1.48, "density_g_per_cm3": 6.51, "volume_Å3_per_atom": 22.24, "magnetic_order_without_4f_moments": "none", "dimensions_of_bonding": 3, "is_polar": false, "nearest_neighbours_Å": {"Cu–Se": 2.41, "Er–Se": 2.76, "K–Se": 3.35}, "neighbours": {"K": "8 Se (2 at 3.35, 2 at 3.37 and 4 at 3.46 Å)", "Er": "6 Se at 2.76 to 2.90 Å and 5 Cu (2 at 3.28, 2 at 3.36 and 1 at 3.38 Å) [ErSe₆ octahedron, angles 85 to 93°]", "Cu1": "4 Se (2 at 2.41 and 2 at 2.62 Å) [CuSe₄ tetrahedron, angles 107 to 115°]", "Cu2": "4 Se (2 at 2.45, 1 at 2.51 and 1 at 2.56 Å), 1 Cu at 2.57 Å and 3 Er (2 at 3.28 and 1 at 3.38 Å) [CuSe₄ tetrahedron, angles 102 to 119°]", "Se1": "2 Cu at 2.41 Å (115° apart), 2 Er at 2.76 Å and 2 K at 3.37 Å", "Se2": "2 Cu at 2.45 Å (112° apart), 3 Er (1 at 2.80 and 2 at 2.90 Å) and 1 K at 3.35 Å", "Se3": "3 Cu (1 at 2.51, 1 at 2.56 and 1 at 2.62 Å), 2 Er at 2.82 Å and 2 K at 3.46 Å"}, "shortest_distances_of_other_pairs_Å": {"K–Cu": 3.76}, "lowest_mixture_of_other_formulas": [{"formula": "KEr2CuSe4", "space_group": "Cmcm", "share_of_atoms": 0.727, "formation_energy_eV_per_atom": -1.754, "structure_is_from": "the Materials Project"}, {"formula": "Cu3Se2", "space_group": "P-42_1m", "share_of_atoms": 0.227, "formation_energy_eV_per_atom": -0.191, "structure_is_from": "the Materials Project"}, {"formula": "Cu", "share_of_atoms": 0.045}], "energy_above_that_mixture_meV_per_atom": 9}, "notes_on_the_results": {"notes": ["Through its 6 Se, Er shares edges with 4 Er and 5 Cu, and corners with 1 Er (Er–Se–Er 145°) and 4 Cu. Through its 4 Se, Cu1 shares edges with 4 Er, and corners with 6 Cu (Cu–Se–Cu 115 to 160°). Through its 4 Se, Cu2 shares edges with 3 Er and 1 Cu, and corners with 4 Er and 4 Cu (Cu–Se–Cu 112 to 160°). That count leaves out K.", "The relaxed crystal is itself among the listed phases, one from the Materials Project, and the Materials Project or the COD lists a sample in its space group.", "No moments survive from a start with parallel spins.", "The band gap is indirect, from Γ to the zone-boundary point k = (0, 1, 0). The least direct gap lies at the zone-boundary point k = (0, 1, 0). Here k is in the reciprocal axes of the conventional cell."]}, "run_times": {"relaxation_and_ground_state": ["The learned potential PET-OMat, first guess at the structure, which DFT may not use (22 atoms): 8 s on 4 vCPUs (Intel Xeon).", "Our DFT code, r²SCAN single point (22 atoms, 24 k-points, spin-polarised): 42 s on 4 vCPUs (AMD EPYC).", "Our DFT code, r²SCAN single point (22 atoms, 96 k-points): 16 s on 16 vCPUs (AMD EPYC).", "Our DFT code, r²SCAN relaxation (22 atoms, 24 k-points, 6 steps): 17 s on 16 vCPUs (AMD EPYC).", "Our DFT code, r²SCAN single point with band energies (22 atoms, 20 k-points, bands at 60 k-points): 21 s on 16 vCPUs (AMD EPYC).", "Our DFT code, r²SCAN single point with band energies (22 atoms, 20 k-points, bands at 10 k-points): 28 s on 4 vCPUs (AMD EPYC).", "Together these used 20 vCPU-minutes."]}}